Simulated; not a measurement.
{"material": "amorphous Hf₆₄Sc₂₈Zr₈ oxynitride with 22% N", "nominal_atomic_percent": {"Hf": 23.92, "N": 13.78, "O": 48.85, "Sc": 10.46, "Zr": 2.99}, "how_its_cells_were_made": "The learned potential PET-MAD-S 1.6 cooled 6 melts of about 99 atoms (starting temperature 4100 to 4400 K) at 91 to 280 K/ps, with its pressure corrected to DFT's, to 45% of their starting temperature, and then to 300 K in a few ps. VASP, in r²SCAN+rVV10 without spin, then relaxed each glass's atoms and volume at 0 K. Springs kept the hot anions from pairing. So fast a quench leaves more disorder than a real glass has, and the composition may really crystallise or unmix.", "cell": "Number 1 of 6. One cell's values scatter about the glass's.", "atoms_in_the_cell": {"Hf": 24, "N": 14, "O": 48, "Sc": 10, "Zr": 3}, "structure": {"method": "A learned potential's quench, last relaxed in r²SCAN+rVV10 by our DFT code.", "cubic_cell_side_angstrom": 10.696, "positions_angstrom": {"Hf": [[7.12, 8.18, 7.8], [4.4, 4.2, 1.88], [4.78, 8.87, 4.73], [8.16, 3.03, 6.55], [3.82, 2.7, 4.87], [0.74, 3.84, 4.94], [0.27, 0.79, 4.88], [8.74, 0.22, 1.97], [0.24, 8.99, 7.37], [1.55, 2.62, 2.08], [9.84, 6.51, 5.42], [7.33, 3.54, 2.91], [4.75, 3.89, 7.77], [4.65, 6.46, 9.75], [6.87, 2.72, 10.0], [9.75, 2.83, 0.16], [9.55, 5.47, 8.7], [0.46, 8.7, 3.3], [6.75, 7.61, 2.45], [2.16, 4.3, 10.17], [3.16, 6.04, 4.63], [7.94, 10.08, 5.25], [3.61, 1.33, 10.2], [8.71, 0.33, 9.03]], "N": [[9.54, 10.31, 3.98], [6.26, 3.88, 1.05], [1.37, 5.7, 5.68], [8.15, 1.29, 0.11], [0.65, 3.97, 0.88], [3.23, 5.77, 0.38], [7.54, 1.72, 8.16], [7.46, 9.4, 9.42], [7.62, 1.54, 2.93], [1.87, 9.04, 1.59], [5.19, 2.89, 3.34], [2.46, 3.83, 3.6], [8.49, 3.99, 9.66], [3.25, 3.04, 0.72]], "O": [[0.2, 2.34, 3.61], [10.15, 2.43, 6.2], [6.73, 8.93, 4.05], [4.87, 10.59, 9.08], [7.57, 3.87, 4.86], [4.9, 6.96, 5.41], [5.2, 7.79, 8.3], [3.89, 8.37, 10.49], [4.74, 8.62, 2.53], [0.74, 4.63, 8.62], [8.78, 9.58, 7.05], [3.39, 5.36, 8.38], [4.11, 5.98, 2.88], [1.59, 10.51, 3.82], [10.44, 1.65, 9.27], [2.07, 8.19, 7.75], [7.32, 9.46, 1.49], [5.79, 4.89, 9.4], [2.25, 10.61, 9.47], [1.96, 2.31, 5.83], [9.28, 4.82, 6.75], [10.03, 9.22, 1.39], [1.24, 6.72, 2.57], [2.58, 2.65, 8.85], [0.73, 0.15, 6.83], [7.86, 7.08, 6.07], [10.06, 4.97, 3.99], [10.53, 1.19, 1.31], [10.23, 6.45, 10.51], [6.53, 4.31, 7.06], [5.96, 9.56, 6.44], [5.95, 7.05, 0.58], [10.32, 9.47, 9.38], [2.89, 8.1, 4.23], [7.98, 6.79, 9.09], [2.3, 0.86, 1.22], [10.39, 7.01, 7.54], [8.34, 6.87, 1.36], [7.33, 1.15, 5.72], [0.2, 8.36, 5.42], [4.19, 4.51, 5.74], [5.08, 2.38, 9.15], [4.65, 2.12, 6.64], [4.35, 0.21, 4.2], [8.83, 4.2, 1.64], [9.57, 7.36, 3.5], [6.8, 5.84, 3.38], [4.85, 0.41, 1.05]], "Sc": [[1.65, 6.17, 7.59], [7.37, 5.43, 0.18], [5.73, 0.99, 2.83], [8.99, 8.15, 10.54], [1.04, 1.98, 7.72], [5.88, 0.77, 7.4], [5.81, 9.5, 0.05], [6.51, 5.6, 5.4], [3.53, 9.16, 8.72], [3.17, 10.28, 2.51]], "Zr": [[3.08, 7.35, 1.68], [10.11, 5.84, 2.0], [0.87, 10.27, 0.33]]}}, "density": {"method": "The volume that VASP's r²SCAN+rVV10 gave after the learned potential's quench.", "known_error": "It was 4% from the measured density (root mean square) in 45 oxide glasses and dense films.", "g_per_cm3": 8.1}, "thermal_conductivity": {"method": "Calculated by the harmonic theory of Allen and Feldman, in r²SCAN+rVV10 without spin, by our plane-wave PAW DFT code. That relaxed the cell's atoms again at its volume, to 0.003 eV/Å, and found its force constants by perturbation theory, at 500 eV and Γ. They were interpolated to 4×4×4 wavevectors, with the long-ranged forces of the Born charges. A mode's diffusivity sums its couplings to the others by the heat flux, and we gave that sum's delta function a Gaussian's standard deviation of 1.2 meV, which is four spacings of the lower half of the modes. The modes have Bose–Einstein statistics, and the structure is frozen at every temperature. Anharmonicity, the long free paths of sound waves, any electrons' heat and a film's interfaces are left out.", "known_error": "It usually reads low, and it failed its check on films. For about 55 bulk oxide glasses at room temperature, it gave a median 0.8 of the measured value, and 0.65 to 1.1 for eight in ten. About a quarter of those were measured as diffusivities, which we multiplied by our own heat capacities. For 19 oxide and nitride films the median was 0.8 too, but that range was 0.5 to 1.6, and it predicted the changes between one laboratory's films no better than assuming none. In–Zn and In–Ga–Zn oxides read 0.45 to 0.75, and no oxide of Hf or Zr could be checked. Other temperatures are nearly unchecked, and the cold values can be much lower still, as Si₃N₄'s was at 100 K.", "at_300_k_w_per_m_k": 0.861, "along_x_y_and_z_at_300_k_w_per_m_k": [0.854, 0.885, 0.845], "by_temperature_w_per_m_k": {"100 K": 0.404, "150 K": 0.574, "200 K": 0.702, "250 K": 0.795, "300 K": 0.861, "400 K": 0.944, "500 K": 0.989, "600 K": 1.02}}, "dielectric_response": {"method": "Perturbation theory in r²SCAN+rVV10 by our DFT code, on a shifted 2×2×2 mesh, with the ions' part from the harmonic modes at Γ. One soft mode can dominate that part in a cell.", "known_error": "These weren't themselves checked against measurements. In 356 oxide cells both constants were a median 2% above those of a method in VASP, whose static constant erred by about 25% against measured oxides. That one was 1.6 to 1.8 times too high for five of nine films with much La or Zr, and only 0.4 to 0.6 of the four highest measured constants, those of Nb₂O₅, SrTa₂O₆, LaLuO₃ and a bismuth borate.", "electronic_dielectric_constant": 5.17, "static_dielectric_constant": 24.8, "mean_born_charges_e": {"Hf": 4.96, "N": -3.24, "O": -2.64, "Sc": 3.76, "Zr": 5.18}}, "notes_on_the_results": {"remarks": ["1 of the 6 melts showed Bragg peaks at first, and ended amorphous only when cooled again, faster."]}, "run_times": ["r²SCAN+rVV10 relaxation, perturbation theory with a field and Allen–Feldman sums in our DFT code (99 atoms): 754 s on 16 vCPUs (AMD EPYC)."]}